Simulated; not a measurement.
{"formula": "CsAgHfTe3", "space_group": "P2_1/m", "property": "point defect", "of": {"defect": "Sr on Ag's site"}, "method": {"name": "r²SCAN+rVV10 supercell at one k-point, searched from several starting structures in PBEsol, corrected for its size, and set against HSE06's band edges", "program": "VASP 6.6.1, with our DFT code for the band edges and the permittivity, and pydefect 0.10.1 for the correction"}, "notes": ["Only the nearest neighbours are listed, so longer bonds may be left out.", "The remaining notes are on the crystal's structure and ground state.", "r²SCAN+rVV10 puts Cu's and Ag's filled d levels too high, so such a compound's gap is typically 0.6 to 1.1 eV too narrow, and can close.", "With spin–orbit coupling a gap in r²SCAN+rVV10 is usually too narrow, so it needn't be nearer the real one than the gap without."], "caution": "Some of these results are doubtful; see the notes after them.", "values": {"host_band_gap_eV": 0.77, "stable_charges": [1, 0], "transition_levels": [{"charges": "+1/0", "above_valence_band_eV": 0.73, "below_conduction_band_eV": 0.05, "kind": "shallow donor"}], "formation_energy_with_fermi_level_at_valence_band_top_eV": {"+1": 1.86, "0": 2.59}, "formation_energy_with_fermi_level_in_mid_gap_eV": 2.25, "growth_for_these_energies": {"favours_the_defect": "most", "chemical_potentials_from_elements_at_0_K_eV": {"Sr": -3.21, "Ag": 0.0}, "in_equilibrium_with": ["elemental Ag", "solid HfTe₂ from the Materials Project", "solid SrTe from the Materials Project", "solid Cs₂HfTe₃ from Alexandria"]}}, "structure": {"cell": {"a": 9.495, "b": 4.231, "c": 10.968, "beta": 113.51}, "sites": [["Cs", "2e", 0.2496, 0.25, 0.2774], ["Ag", "2e", 0.0723, 0.25, 0.6004], ["Hf", "2e", 0.6935, 0.25, 0.1632], ["Te", "2e", 0.1119, 0.25, 0.8663], ["Te", "2e", 0.5338, 0.25, 0.8705], ["Te", "2e", 0.7472, 0.25, 0.4348]], "relaxed_in": "r²SCAN+rVV10", "starting_structure": "a calculated one, made by putting other elements into a structure from the Materials Project or the Crystallography Open Database and relaxing it with the learned potential PET-OMat"}, "ground_state": {"method": "r²SCAN+rVV10", "program": "our DFT code", "energy_above_hull_meV_per_atom": 0, "magnetic_order": "none"}, "notes_on_the_results": {"notes": ["Charges from +1 to −1 were calculated, in a supercell of 48 atoms whose images lie 11.3 Å apart. There, at one mean-value k-point, away from Γ, VASP relaxed ten defect structures with PBEsol, and then, with r²SCAN+rVV10, the best at each charge that the defect held. A relaxation stops, often at its first step in the second functional, once it is predicted to gain under 4 meV more in the first or 8 meV in the second, and that gain is counted. One that runs out of steps may have up to 50 meV left. The size correction (after Kumagai and Oba) uses a static permittivity of 8 to 24 by axis, from our DFT code's perturbation theory with r²SCAN. That functional gives this crystal a direct gap of only 0.49 eV, so the permittivity is a rough one, from a coarse k-mesh that avoids the points of high symmetry.", "Aligned by the mean electrostatic potential, HSE06's valence-band top lies 0.19 eV below r²SCAN+rVV10's, and its conduction-band bottom 0.15 eV above r²SCAN+rVV10's, whose gap is 0.43 eV with the supercell's settings. These values leave out spin–orbit coupling, which narrows the ground state's gap by 0.13 eV. Unless it is said below, a deep level stays put while those edges move, so its depth changes by that edge's shift.", "The level (+1/0) is shallow: no deeper state of its electron was found by a search that began in PBEsol, and a hydrogen-like model with a calculated band mass of 0.61 free-electron masses binds it by roughly 0.046 eV.", "At a charge of +1, it has 4 Te at 3.04 Å, 2 Ag at 3.15 Å and 2 Hf at 3.69 Å, where Ag had 4 Te at 2.79 to 2.89 Å, 2 Ag at 2.97 Å and 2 Hf at 3.40 Å.", "At a charge of −1 the extra electrons spread widely from each of the search's usual starting structures that settled in PBEsol, whose conduction band lies too low. A DX centre isn't ruled out."], "on_the_method": {"known_error": "Twenty donors' levels were 0.15 eV from measured ones on average, but the seven deeper than 0.1 eV were 0.4 off and the worst 1.4; formation energies were 0.5 eV off for Schottky and Frenkel pairs, nearly all in halides, and a like calculation of neutral oxygen vacancies was 0.8 eV off."}}, "run_times": {"this_property": ["Our DFT code, r²SCAN single point (12 atoms, 24 k-points): 13 s on 4 vCPUs (Intel Xeon).", "Our DFT code, r²SCAN single point (12 atoms, 120 k-points): 12 s on 16 vCPUs (Intel Xeon).", "Our DFT code, r²SCAN single point with band energies (12 atoms, 60 k-points, bands at 118 k-points): 37 s on 16 vCPUs (Intel Xeon).", "Our DFT code, r²SCAN single point with band energies, 2 runs (12 atoms): 26 s (48 k-points, bands at 4 k-points) and 41 s (60 k-points, bands at 21 k-points) on 4 vCPUs (Intel Xeon).", "Our DFT code, HSE06 single point, 2 runs (12 atoms, 48 k-points): 2.1 to 2.3 min each on 32 vCPUs (Intel Xeon).", "Our DFT code, r²SCAN DFPT permittivity and Born charges with their ground state (12 atoms, 30 k-points): 3.0 min on 16 vCPUs (AMD EPYC).", "Our DFT code, r²SCAN DFPT Γ-point phonons with their ground state (12 atoms, 30 k-points): 29 min on 16 vCPUs (Intel Xeon).", "pydefect, finite-size charge corrections, 9 runs: 2 to 3 s each on 4 vCPUs (Intel Xeon), summing to 19 s.", "Its runs, timed or not, include those on the perfect crystal, and any on an element, but not those behind its hull of competing phases."]}}